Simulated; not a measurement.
{"formula": "Zr2ON2", "space_group": "P1", "property": "refractive index and optical absorption", "method": {"name": "r²SCAN by independent particles, moved to HSE06's gap, without excitons, local fields, phonons or spin–orbit coupling", "program": "dft", "known_error": "In our tests on 54 crystals with direct gaps over 1.2 eV, it missed the refractive index measured below the gap by 3% on average, while Abbe numbers were about a quarter too high, and absorption near the edge was often only half the measured."}, "notes": ["The onsets share the error of HSE06's gap. In our tests on 150 semiconductors to which it gave 1 to 4 eV, HSE06 missed the measured gap by 0.3 eV on average, and was up to about 1 eV too narrow in ionic ones.", "The remaining notes are on the crystal's structure and ground state.", "The gap in r²SCAN is typically 20 to 30% too narrow, by our tests."], "structure": {"cell": {"a": 8.772, "b": 8.777, "c": 8.796, "alpha": 109.43, "beta": 109.42, "gamma": 109.43}, "sites": [["Zr", "1a", 0, 0, 0], ["Zr", "1a", 0.0034, 0.5009, 0.4927], ["Zr", "1a", 0.0417, 0.7843, 0.3204], ["Zr", "1a", 0.2204, 0.7494, 0.0427], ["Zr", "1a", 0.2468, 0.0384, 0.7793], ["Zr", "1a", 0.255, 0.5306, 0.274], ["Zr", "1a", 0.2833, 0.3145, 0.5337], ["Zr", "1a", 0.4686, 0.2919, 0.2493], ["Zr", "1a", 0.5011, 0.0689, 0.5691], ["Zr", "1a", 0.5083, 0.5642, 0.0707], ["Zr", "1a", 0.5472, 0.7828, 0.8189], ["Zr", "1a", 0.7258, 0.2554, 0.0321], ["Zr", "1a", 0.7561, 0.5425, 0.7958], ["Zr", "1a", 0.7682, 0.0334, 0.2855], ["Zr", "1a", 0.7939, 0.8163, 0.5347], ["Zr", "1a", 0.9738, 0.2852, 0.7532], ["O", "1a", 0.2691, 0.9977, 0.0209], ["O", "1a", 0.2881, 0.5862, 0.5601], ["O", "1a", 0.4779, 0.9811, 0.7651], ["O", "1a", 0.4828, 0.814, 0.0487], ["O", "1a", 0.5336, 0.2929, 0.51], ["O", "1a", 0.7093, 0.0237, 0.5082], ["O", "1a", 0.7205, 0.2746, 0.3046], ["O", "1a", 0.9924, 0.5461, 0.7497], ["N", "1a", 0.0186, 0.7618, 0.5628], ["N", "1a", 0.0258, 0.2645, 0.5219], ["N", "1a", 0.0286, 0.0806, 0.7959], ["N", "1a", 0.2144, 0.2612, 0.255], ["N", "1a", 0.222, 0.4937, 0.0114], ["N", "1a", 0.2513, 0.0718, 0.5507], ["N", "1a", 0.3071, 0.8094, 0.3191], ["N", "1a", 0.4964, 0.303, 0.0142], ["N", "1a", 0.5145, 0.5245, 0.8152], ["N", "1a", 0.528, 0.5654, 0.3303], ["N", "1a", 0.7394, 0.7598, 0.7379], ["N", "1a", 0.7636, 0.3014, 0.8239], ["N", "1a", 0.7889, 0.7995, 0.2727], ["N", "1a", 0.7944, 0.0447, 0.0563], ["N", "1a", 0.9824, 0.4986, 0.2432], ["N", "1a", 0.984, 0.7709, 0.0531]], "relaxed_in": "r²SCAN", "starting_structure": "a calculated one from the Materials Project"}, "values": {"refractive_index_at_long_wavelengths": 2.56, "electronic_permittivity": 6.54, "refractive_index_at_589_nm": 2.68, "refractive_index_at_589_nm_by_polarisation": {"at 48° from c": 2.67, "at 29° from a": 2.68, "nearly perpendicular to the ac plane": 2.7}, "birefringence_at_long_wavelengths": 0.031, "birefringence_at_589_nm": 0.039, "abbe_number": 16, "onset_of_direct_absorption_at_1_per_μm_eV": 3.3, "onset_above_band_gap_eV": 0.51, "onset_of_direct_absorption_at_10_per_μm_eV": 3.94, "direct_absorption_at_589_nm_per_μm": 0, "efficiency_of_an_ideal_solar_cell_0.5_μm_thick_by_direct_absorption_percent": 2.4}, "ground_state": {"method": "r²SCAN", "program": "dft", "energy_above_hull_meV_per_atom": 0, "magnetic_order": "none"}, "notes_on_the_results": {"notes": ["Every transition is moved up by 0.72 eV, which makes the least direct gap 2.96 eV, as in HSE06. The band gap in HSE06 is 2.79 eV, and without phonons nothing is absorbed between the two.", "The transition across r²SCAN's least direct gap, at Γ, is weak: its Kane energy 2|p|²/m is 0.07 eV, as a mean over polarisations. The first transition at that point whose mean Kane energy is 1 eV or more lies 1.31 eV higher.", "Direct absorption that is under 1 per μm, but can still matter in a thick piece, begins at the least direct gap of 2.96 eV.", "Some polarisation reaches 1 per μm at 3.24 eV, and at 3.51 eV all of them do, a spread of 0.27 eV. The first polarisation lies at 36° from c and the last at 43° from b, 87° apart.", "Up to 10 eV, the mean ε₂, smoothed, has a peak of 8.2 at 5.1 eV.", "Sunlight (AM1.5G) offers 3.1 mA/cm² above the band gap of 2.79 eV, of which a film 500 nm thick on a mirror, with no reflection at its front, absorbs 1.1 by direct transitions. With only the radiative loss of a perfect absorber with that gap, a film's efficiency would be 2.4%."]}, "run_times": {"this_property": ["HSE06 single point with band energies (40 atoms, 3×3×3 k-mesh, bands at 2 k-points): 69 s on 32 vCPUs (AMD EPYC).", "r²SCAN single point with independent-particle optics, 2 runs (40 atoms, 48 k-points): 47 s (1 k-point for the optics, 136 empty bands) and 29 min (194 empty bands) on 16 vCPUs (AMD EPYC).", "Together these used 8.4 vCPU-hours."]}}